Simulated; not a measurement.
{"formula": "BaHf(PO4)2", "space_group": "P-3m1", "property": "elastic stiffness", "method": {"name": "r²SCAN, from the stresses under strains of about 1% with the atoms relaxed, at 0 K", "program": "dft", "known_error": "In our tests of r²SCAN on semiconductors and insulators without moments, the bulk modulus was typically 6% from the measured one (167 crystals), and the shear modulus 4%, mostly too high (57)."}, "notes": ["The constants are the independent ones, in Voigt's notation, with x along a and y in the plane of a and b.", "The first three moduli are a polycrystal's, as Hill's means of Reuss's and Voigt's bounds, and they give the sound speeds and the Debye temperature. The hydrostatic bulk modulus is a single crystal's, in the limit of zero pressure. The minimum conductivity is Cahill's estimate of what vibrations alone would carry in the same solid fully disordered, at high temperature, and isn't the crystal's.", "An elastically stable crystal can still have unstable vibrations.", "The values leave out spin–orbit coupling.", "The remaining notes are on the crystal's structure and ground state.", "The gap in r²SCAN is typically 20 to 30% too narrow, by our tests."], "values": {"bulk_modulus_GPa": 73.0, "shear_modulus_GPa": 44.9, "young_modulus_GPa": 112, "poisson_ratio": 0.24, "elastically_stable": true, "elastic_constants_GPa": {"C11": 178, "C12": 81.5, "C13": 31.6, "C33": 82.8, "C44": 45.7, "C14": 13.7}, "density_g_per_cm3": 4.66, "hydrostatic_bulk_modulus_GPa": 65.2, "bulk_modulus_bounds_GPa": [65.2, 80.9], "shear_modulus_bounds_GPa": [42.4, 47.5], "universal_anisotropy_index": 0.85, "bulk_over_shear_modulus": 1.63, "young_moduli_along_x_y_z_GPa": [128, 128, 75.1], "linear_compressibilities_along_x_y_z_per_TPa": [2.63, 2.63, 10.1], "longitudinal_sound_speed_km_per_s": 5.34, "transverse_sound_speed_km_per_s": 3.11, "mean_sound_speed_km_per_s": 3.45, "debye_temperature_K": 416, "minimum_lattice_thermal_conductivity_W_per_m_K": 1.1}, "structure": {"cell": {"a": 5.263, "c": 7.517}, "sites": [["Ba", "1a", 0, 0, 0], ["Hf", "1b", 0, 0, 0.5], ["P", "2d", "1/3", "2/3", 0.256], ["O", "2d", "1/3", "2/3", 0.0559], ["O", "6i", 0.1752, 0.8248, 0.3292]], "relaxed_in": "r²SCAN", "starting_structure": "a calculated one from the Materials Cloud three-dimensional crystals database, as copied in the data set Massive Atomic Diversity"}, "ground_state": {"method": "r²SCAN", "program": "dft", "energy_above_hull_meV_per_atom": 8, "magnetic_order": "none"}, "notes_on_the_results": {"notes": ["The remaining notes are on the crystal's structure and ground state.", "The crystal lies 8 meV per atom above another structure of this formula, one from the Materials Project in space group C2/m."]}, "run_times": {"this_property": ["r²SCAN relaxation in a fixed cell for the elastic constants, 4 runs (12 atoms, 144 k-points): from 12 s (7 steps) to 19 s (6 steps) on 16 vCPUs (AMD EPYC), summing to 60 s.", "r²SCAN relaxation in a fixed cell for the elastic constants (12 atoms, 144 k-points, 1 step): 11 s on 4 vCPUs (AMD EPYC).", "Together these used 17 vCPU-minutes."]}}